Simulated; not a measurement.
{"formula": "SrLaNi2Sn4", "space_group": "Amm2", "property": "plasma frequency and Fermi velocity", "method": {"name": "r²SCAN", "program": "The DFT code and BoltzTraP2 26.3.1", "known_error": "In our tests on 28 metals, its plasma frequencies missed the measured ones by 13% in the median and were mostly too high, most of all in the magnets Fe and FeSn, at 1.7 and 2.6 times the measured."}, "notes": ["BoltzTraP2 interpolated the bands from 484 irreducible k-points. The sums over the Fermi surface are at 300 K, without spin–orbit coupling. The plasma frequency is Drude's, unscreened. All electrons are taken to have one mean free path λ, which isn't calculated. Correlations that make electrons heavier are left out."], "values": {"plasma_frequency_eV": 4.07, "rms_fermi_velocity_1e5_m_per_s": 5.95, "resistivity_times_mean_free_path_1e-16_ohm_m2": 18.3, "lowest_plasma_frequency_eV": 3.13, "highest_plasma_frequency_eV": 4.59, "resistivity_times_mean_free_path_along_best_axis_1e-16_ohm_m2": 14.0, "resistivity_times_mean_free_path_along_worst_axis_1e-16_ohm_m2": 31.7}, "structure": {"cell": {"a": 4.537, "b": 4.553, "c": 18.528}, "sites": [["Sr", "2a", 0, 0, 0], ["La", "2b", 0.5, 0, 0.2209], ["Ni", "2a", 0, 0, 0.7889], ["Ni", "2b", 0.5, 0, 0.4253], ["Sn", "2a", 0, 0, 0.3589], ["Sn", "2a", 0, 0, 0.6553], ["Sn", "2b", 0.5, 0, 0.5616], ["Sn", "2b", 0.5, 0, 0.8578]], "relaxed_in": "r²SCAN", "starting_structure": "a calculated one from the Open Quantum Materials Database"}, "ground_state": {"method": "r²SCAN", "program": "dft", "energy_above_hull_meV_per_atom": 0, "magnetic_order": "none"}, "notes_on_the_results": {"notes": ["The plasma frequency is 4.59 eV along a, 4.33 along b and 3.13 along c, with a root mean square of 4.07. On their own k-mesh, these sums have 0.43 states per eV and atom at the Fermi level.", "The resistivity times λ is 14.0 × 10⁻¹⁶ Ω m² along a, 16.4 along b and 31.7 along c, with a harmonic mean of 18.3."]}, "run_times": {"this_property": ["r²SCAN single point with band energies (8 atoms, 280 k-points, bands at 79 k-points): 39 s on 4 vCPUs (AMD EPYC).", "r²SCAN single point with band energies, 4 runs (8 atoms, 280 k-points): from 17 s (bands at 204 k-points) to 32 s (bands at 320 k-points) on 16 vCPUs (AMD EPYC), summing to 99 s.", "BoltzTraP2, band interpolation and Boltzmann transport, 3 runs (8 atoms, 5 bands): from 4 s (79 irreducible k-points) to 8 s (484 irreducible k-points) on 4 vCPUs (Intel Xeon), summing to 17 s.", "Together these used 30 vCPU-minutes."]}}